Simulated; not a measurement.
{"formula": "KVO(PO4)", "space_group": "P2_12_12_1", "property": "band gap", "method": {"name": "HSE06, without phonons or spin–orbit coupling", "program": "dft", "known_error": "In our tests on seven magnetic oxides of Ti or V, HSE06's gap was 0.9 to 2.2 eV wider than the measured one."}, "notes": ["Excitations within a partly filled d shell can absorb light far below this gap.", "The remaining notes are on the crystal's structure and ground state.", "r²SCAN+U can choose the wrong magnetic order, or give one to a crystal that really has none.", "A U can give moments to a compound with one d electron that really has none, as it does the metal SrVO₃, and VO₂, whose ions really pair."], "caution": "The crystal's structure or ground state is in some doubt; see the notes after the results.", "structure": {"cell": {"a": 7.327, "b": 7.65, "c": 8.369}, "sites": [["K", "4a", 0.1163, 0.0366, 0.2399], ["V", "4a", 0.1165, 0.4452, 0.8842], ["P", "4a", 0.1226, 0.3122, 0.5956], ["O", "4a", 0.0305, 0.9119, 0.814], ["O", "4a", 0.0673, 0.1249, 0.5564], ["O", "4a", 0.0836, 0.3075, 0.0243], ["O", "4a", 0.1775, 0.402, 0.4388], ["O", "4a", 0.2233, 0.6773, 0.2226]], "relaxed_in": "r²SCAN+U (U = 1 eV on V)", "starting_structure": "a calculated one from the Materials Project"}, "values": {"band_gap_eV": 4.46, "gap_type": "direct", "valence_top_at": "Γ", "conduction_bottom_at": "Γ", "least_direct_gap_eV": 4.46, "sizes_of_the_largest_moments_within_atomic_spheres_μB": {"V": 0.71}}, "ground_state": {"method": "r²SCAN+U", "program": "dft", "energy_above_hull_meV_per_atom": 26, "band_gap_eV": 2.77, "magnetic_order": "ferromagnetic", "kind_of_order_is_decided_in_this_method": false}, "notes_on_the_results": {"notes": ["Both edges belong to the majority spin.", "The remaining notes are on the crystal's structure and ground state.", "The crystal lies 26 meV per atom above another structure of this formula, a measured one (COD 1001464) in space group Pna2_1.", "The magnetic order is undecided, since the lowest states are too close to rank with confidence.", "The gap depends on the order: in r²SCAN+U and on the same k-points, another state, with opposed spins and no net moment, has a gap that is 0.08 eV wider."]}, "run_times": {"this_property": ["HSE06 single point with band energies (32 atoms, 3×3×3 k-mesh, bands at 7 k-points, spin-polarised): 2.9 min on 16 vCPUs (AMD EPYC)."]}}